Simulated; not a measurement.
{"formula": "Sr3ZnNb2O9", "space_group": "P-3m1", "property": "infrared spectrum", "method": {"name": "r²SCAN, from the harmonic vibrations at Γ and the Born charges", "program": "dft", "known_error": "In our tests of r²SCAN on 200 measured infrared and Raman lines of 41 crystals, half of the frequencies were within 1.6% and nine in ten within 7%, soft ones worst, but no intensity was compared with a measurement."}, "notes": ["By symmetry, the optical modes are 4A1g + 5Eg, seen in Raman spectra alone; 7A2u + 9Eu, seen in infrared spectra alone; and 2A1u + A2g, seen in neither.", "Only a few kinds of bond are examined in naming a mode's motion, so it may also stretch others.", "The lines are at their harmonic, transverse frequencies, and a negative one is imaginary. Stability away from Γ wasn't calculated. Intensities are areas, averaged over directions and for a mole of the formula as it's written. A relative one has the largest as 100, and is null where symmetry forbids the line. Brackets give the direction of the field that is absorbed. Only the main shares of the kinetic energy are given.", "The remaining notes are on the crystal's structure and ground state.", "In a wide-gap oxide of Ti, V, Nb, Ta, Mo or W, the gap in r²SCAN is typically 0 to 15% below the measured edge of absorption, by our tests."], "caution": "Some of these results are doubtful; see the notes after them.", "values": {"infrared_active_lines": 16, "strongest_line_cm-1": null, "as_calculated_for_the_unstable_structure": {"strongest_line_cm-1": 75, "its_intensity_km_per_mol": 3660, "total_intensity_km_per_mol": 18731, "highest_polar_longitudinal_frequency_cm-1": 849, "lines": [{"frequency_cm-1": -74, "symmetry": "A1u", "relative_intensity": null, "raman_active": false, "kinetic_energy": "O 100%"}, {"frequency_cm-1": -62, "symmetry": "A2g", "relative_intensity": null, "raman_active": false, "kinetic_energy": "O 100%"}, {"frequency_cm-1": -48, "symmetry": "Eu (⊥ c)", "relative_intensity": 0, "raman_active": false, "kinetic_energy": "O 98%"}, {"frequency_cm-1": 58, "symmetry": "Eg", "relative_intensity": null, "raman_active": true, "kinetic_energy": "O 86%"}, {"frequency_cm-1": 75, "symmetry": "Eu (⊥ c)", "relative_intensity": 100, "raman_active": false, "kinetic_energy": "O 48%, Sr 48%"}, {"frequency_cm-1": 86, "symmetry": "A2u (∥ c)", "relative_intensity": 15, "raman_active": false, "kinetic_energy": "Sr 85%"}, {"frequency_cm-1": 90, "symmetry": "Eg", "relative_intensity": null, "raman_active": true, "kinetic_energy": "Sr 95%"}, {"frequency_cm-1": 90, "symmetry": "A2u (∥ c)", "relative_intensity": 19, "raman_active": false, "kinetic_energy": "Sr 62%, O 25%"}, {"frequency_cm-1": 95, "symmetry": "A1g", "relative_intensity": null, "raman_active": true, "kinetic_energy": "Sr 94%"}, {"frequency_cm-1": 103, "symmetry": "Eu (⊥ c)", "relative_intensity": 6, "raman_active": false, "kinetic_energy": "Sr 95%"}, {"frequency_cm-1": 172, "symmetry": "Eu (⊥ c)", "relative_intensity": 58, "raman_active": false, "kinetic_energy": "O 43%, Zn 36%"}, {"frequency_cm-1": 192, "symmetry": "A1u", "relative_intensity": null, "raman_active": false, "kinetic_energy": "O 100%"}, {"frequency_cm-1": 195, "symmetry": "A2u (∥ c)", "relative_intensity": 30, "raman_active": false, "kinetic_energy": "Zn 75%, O 20%"}, {"frequency_cm-1": 197, "symmetry": "Eu (⊥ c)", "relative_intensity": 16, "raman_active": false, "kinetic_energy": "O 74%, Zn 25%"}, {"frequency_cm-1": 249, "symmetry": "Eu (⊥ c)", "relative_intensity": 44, "raman_active": false, "kinetic_energy": "Nb 50%, Zn 27%, O 19%"}, {"frequency_cm-1": 277, "symmetry": "A1g", "relative_intensity": null, "raman_active": true, "kinetic_energy": "Nb 70%, O 27%"}, {"frequency_cm-1": 285, "symmetry": "Eg", "relative_intensity": null, "raman_active": true, "kinetic_energy": "Nb 62%, O 37%"}, {"frequency_cm-1": 292, "symmetry": "A2u (∥ c)", "relative_intensity": 29, "raman_active": false, "kinetic_energy": "Nb 51%, O 31%"}, {"frequency_cm-1": 373, "symmetry": "Eg", "relative_intensity": null, "raman_active": true, "kinetic_energy": "O 83%"}, {"frequency_cm-1": 398, "symmetry": "Eu (⊥ c)", "relative_intensity": 0, "raman_active": false, "kinetic_energy": "O 99%"}, {"frequency_cm-1": 421, "symmetry": "A2u (∥ c)", "relative_intensity": 0, "raman_active": false, "kinetic_energy": "O 96%"}, {"frequency_cm-1": 425, "symmetry": "A1g", "relative_intensity": null, "raman_active": true, "kinetic_energy": "O 78%, Nb 19%"}, {"frequency_cm-1": 549, "symmetry": "Eu (⊥ c)", "relative_intensity": 58, "raman_active": false, "kinetic_energy": "O 100%", "motion": "stretches Nb–O"}, {"frequency_cm-1": 597, "symmetry": "Eg", "relative_intensity": null, "raman_active": true, "kinetic_energy": "O 90%", "motion": "stretches Nb–O"}, {"frequency_cm-1": 618, "symmetry": "A2u (∥ c)", "relative_intensity": 67, "raman_active": false, "kinetic_energy": "O 94%", "motion": "stretches Nb–O"}, {"frequency_cm-1": 663, "symmetry": "Eu (⊥ c)", "relative_intensity": 70, "raman_active": false, "kinetic_energy": "O 94%", "motion": "stretches Nb–O"}, {"frequency_cm-1": 847, "symmetry": "A1g", "relative_intensity": null, "raman_active": true, "kinetic_energy": "O 95%", "motion": "stretches Nb–O"}, {"frequency_cm-1": 848, "symmetry": "A2u (∥ c)", "relative_intensity": 0, "raman_active": false, "kinetic_energy": "O 100%", "motion": "stretches Nb–O"}]}}, "structure": {"cell": {"a": 5.671, "c": 6.971}, "sites": [["Sr", "1a", 0, 0, 0], ["Sr", "2d", "1/3", "2/3", 0.3349], ["Zn", "1b", 0, 0, 0.5], ["Nb", "2d", "1/3", "2/3", 0.8208], ["O", "3e", 0.5, 0, 0], ["O", "6i", 0.1697, 0.8303, 0.6733]], "relaxed_in": "r²SCAN", "starting_structure": "a calculated one from the Materials Project"}, "ground_state": {"method": "r²SCAN", "program": "dft", "energy_above_hull_meV_per_atom": 0, "magnetic_order": "none"}, "notes_on_the_results": {"notes": ["No line or strength counts as a value, since the structure is unstable.", "The Born charges, as means over directions and each element's atoms, are 2.56 for Sr, 3.00 for Zn, 6.80 for Nb and −2.70 for O. A line's dipole needn't follow from the mean Born charges, since their principal values run from −5.40 to −1.70 for O.", "An imaginary frequency means that in r²SCAN the crystal would distort along that vibration. Moving the atoms along the vibration at 74i cm⁻¹ would lower the space group to P321."]}, "run_times": {"this_property": ["r²SCAN DFPT Γ-point phonons, permittivity and Born charges with their ground state (15 atoms, 4×4×4 k-mesh, further k-points of its own for the field's response): 36 s on 16 vCPUs (Intel Xeon)."]}}